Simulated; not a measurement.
{"formula": "K2BaCeO4", "space_group": "P2/m", "property": "Bader charges", "method": {"name": "r²SCAN, with Bader's analysis of the density", "program": "our DFT code", "known_error": "In our tests on over 100 crystals, our DFT code's and VASP's mean charges of an element differed by 0.01 e in the median, and by about 0.3 e at most, in perchlorates, where our DFT code's match a calculation with all the electrons."}, "notes": ["A Bader charge is not an oxidation state: in a salt it's usually smaller, and in an alloy it also counts how the atoms share the space.", "Our own script averages the atoms' charges, and gives any maximum of the density on a bond between two like atoms of a non-metal or metalloid to those atoms.", "The remaining notes are on the crystal's structure and ground state.", "The gap in r²SCAN is typically 20 to 30% too narrow, by our tests."], "structure": {"cell": {"a": 6.608, "b": 3.698, "c": 6.586, "beta": 110.6}, "sites": [["K", "1a", 0, 0, 0], ["K", "1e", 0.5, 0.5, 0], ["Ba", "1f", 0, 0.5, 0.5], ["Ce", "1g", 0.5, 0, 0.5], ["O", "2m", 0.2892, 0, 0.6902], ["O", "2n", 0.2924, 0.5, 0.3033]], "relaxed_in": "r²SCAN", "starting_structure": "a calculated one from the Alexandria database"}, "values": {"mean_charges_e": {"K": 0.81, "Ba": 1.49, "Ce": 2.26, "O": -1.34}, "mean_basin_volumes_Å3": {"K": 20.4, "Ba": 24.3, "Ce": 16.8, "O": 17.2}}, "ground_state": {"method": "r²SCAN", "program": "our DFT code", "energy_above_hull_meV_per_atom": 28, "magnetic_order": "none"}, "run_times": {"this_property": ["Our DFT code, r²SCAN single point with Bader charges (8 atoms, 250 k-points): 41 s on 4 vCPUs (Intel Xeon)."]}}